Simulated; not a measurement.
{"formula": "La2YAgS5", "space_group": "Cmc2_1", "property": "orbital make-up of the electronic states", "method": {"name": "r²SCAN, with Löwdin's projections of the states", "program": "our DFT code", "known_error": "In our tests on 61 crystals, our DFT code and VASP agreed within 0.05 eV on a centre and 1 point on a share nine times in ten, but another choice of orbitals often changes a share by 10 to 60% of itself, and typically moves a centre by 0.1 eV, or by 0.3 for an early metal's d and 0.7 for a metal's p."}, "notes": ["Our DFT code projects the states on free atoms' orbitals, made orthogonal by Löwdin's method, and our own script averages over energy, so counts and shares are approximate.", "A shell's centre is the mean energy of the middle 80% of its filled states, over all its element's atoms, and its marks are the means around their 10% and 90% points. Its count includes its share of the bonds, so a formally empty shell has one too.", "The shares of the highest filled and the lowest empty state are means over any states that are degenerate with them. Those within 0.3 eV can differ, since a flatter band nearby can outweigh that state.", "The rest of the states lies in shells that aren't named, such as most elements' outer s, or in no orbital, as between the atoms. Most metals' empty p shells aren't projected on, so their neighbours' counts and shares take in part of that weight.", "The d shells of La and Y are wide enough to take in part of the neighbours' states, so their weight in the filled states can be too high.", "The f shell of La is empty in the free atom, so its count is mixed in from other states, and its weight in the filled states depends much on the projection.", "r²SCAN puts the empty f levels of La too low, so their share of the lowest empty states can be too high.", "The remaining notes are on the crystal's structure and ground state.", "r²SCAN puts Cu's and Ag's filled d levels too high, so such a compound's gap is typically 0.6 to 1.1 eV too narrow, and can close."], "values": {"filled_shells": {"Ag 4d": {"electrons_per_atom": 9.7, "centre_eV": -3.84, "lower_mark_eV": -5.0, "upper_mark_eV": -1.6}, "La 5d": {"electrons_per_atom": 1.7, "centre_eV": null, "lower_mark_eV": null, "upper_mark_eV": -1.8}, "La 4f": {"electrons_per_atom": 0.2, "centre_eV": -2.3, "lower_mark_eV": -3.9, "upper_mark_eV": -0.9}, "Y 4d": {"electrons_per_atom": 1.8, "centre_eV": null, "lower_mark_eV": null, "upper_mark_eV": -1.8}, "S 3p": {"electrons_per_atom": 4.7, "centre_eV": -3.02, "lower_mark_eV": -4.7, "upper_mark_eV": -1.3}}, "shares_within_0.3_eV_of_the_valence_band_top_percent": {"S 3p": 62, "Ag 4d": 25, "Y 4d": 4, "La 5d": 4, "La 4f": 2, "the rest": 3}, "shares_within_0.3_eV_of_the_conduction_band_bottom_percent": {"La 5d": 41, "Y 4d": 26, "S 3p": 14, "La 4f": 11, "Ag 4d": 2, "the rest": 6}, "shares_of_the_highest_filled_state_percent": {"S 3p": 66, "Ag 4d": 25, "Y 4d": 3, "La 4f": 2, "La 5d": 2, "the rest": 2}, "shares_of_the_lowest_empty_state_percent": {"La 5d": 40, "Y 4d": 24, "S 3p": 18, "La 4f": 9, "Ag 4d": 3, "the rest": 7}}, "structure": {"cell": {"a": 4.048, "b": 16.773, "c": 12.232}, "sites": [["Ag", "4a", 0, 0.027, 0], ["La", "4a", 0, 0.3743, 0.1668], ["La", "4a", 0, 0.3886, 0.7862], ["Y", "4a", 0, 0.3056, 0.4659], ["S", "4a", 0, 0.0008, 0.6954], ["S", "4a", 0, 0.1433, 0.4704], ["S", "4a", 0, 0.1944, 0.1215], ["S", "4a", 0, 0.2113, 0.8109], ["S", "4a", 0, 0.4528, 0.3911]], "relaxed_in": "r²SCAN", "starting_structure": "a calculated one from the Alexandria database"}, "ground_state": {"method": "r²SCAN", "program": "our DFT code", "energy_above_hull_meV_per_atom": 42, "magnetic_order": "none"}, "notes_on_the_results": {"notes": ["Part of La 5d lies far down, among the s bands, which pull its lower mark down to −11.9 eV, and can pull its centre too, which comes out at −4.14 eV, so neither is given as a value.", "Part of Y 4d lies far down, among the s bands, which pull its lower mark down to −12.1 eV, and can pull its centre too, which comes out at −4.14 eV, so neither is given as a value.", "Energies are from the valence-band top, and states are counted down to −12 eV, or −17 for La 5d, Y 4d and S 3p. A shell may have gaps between its marks, so its centre is a mean and needn't be a level. Weight in a distant band can pull a mark far out, and the centre too."]}, "run_times": {"this_property": ["Our DFT code, r²SCAN single point with density of states (18 atoms, 192 k-points, 980-point k-mesh for the density of states): 2.4 min on 16 vCPUs (AMD EPYC)."]}}